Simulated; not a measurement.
{"formula": "W5Si3", "space_group": "I4/mcm", "property": "surface energy and work function", "of": {"face": "(1 1 0)", "termination": "half a plane of Si, with 2 W at 1.01 Å beneath it as cut"}, "method": {"name": "r²SCAN on a slab", "program": "dft", "known_error": "In our r²SCAN tests, work functions were 0.2 eV too low on average and up to 0.7 (37 faces of 16 crystals), and five elements' mean surface energies within 21% of measurement; compounds' are untested."}, "notes": ["The surface stress is rough: in our test on one face of a metal, it went from 0.8 to 1.9 N/m with the mesh and the thickness.", "The cut leaves half of one plane on each side, and a face that ends in a whole plane can have very different values.", "The cut breaks 35.7 W–Si (2.53 to 2.58 Å), 23.8 W–W (3.19 to 3.21 Å) and 3.0 Si–Si (2.47 Å) bonds per nm², for the two new faces together.", "The slab is bare and stoichiometric. A learned potential (PET-OMat) chose its cut and starting positions, from which r²SCAN relaxed it. A reconstruction may have been missed, and no other thickness was tried.", "The values leave out spin–orbit coupling."], "structure": {"cell": {"a": 9.621, "c": 4.937}, "sites": [["W", "4b", 0, 0.5, 0.25], ["W", "16k", 0.0755, 0.2236, 0], ["Si", "4a", 0, 0, 0.25], ["Si", "8h", 0.1678, 0.6678, 0]], "relaxed_in": "r²SCAN", "starting_structure": "a calculated one from the Materials Project", "slab": {"atoms": 64, "thickness_A": 13.6, "surface_cell": {"a": 7.24, "b": 9.87, "gamma": 109.9}}}, "values": {"surface_energy_J_per_m2": 2.35, "work_function_eV": 4.8, "tensile_surface_stress_averaged_over_directions_N_per_m": 4.5, "outer_atoms_move_out_from_slab_middle_A": {"Si": -0.01}}, "ground_state": {"method": "r²SCAN", "program": "dft", "energy_above_hull_meV_per_atom": 20, "magnetic_order": "none"}, "notes_on_the_results": {"notes": ["Another cut of this face gives 2.44 J/m², as the mean of its two sides."]}, "run_times": {"this_property": ["The learned potential PET-OMat, first guess at the structure, which DFT may not use (16 atoms): 8 s on 4 vCPUs (AMD EPYC).", "The learned potential PET-OMat, screening and relaxations of candidate slabs, 3 runs (at most 112 atoms): from 54 s (1 face) to 4.2 min (12 faces) on 16 vCPUs, summing to 7.0 min.", "r²SCAN relaxation in a fixed cell, 4 runs (cell with vacuum): from 7.1 min (32 atoms, 64 k-points, 5 steps) to 10 min (64 atoms, 20 k-points, 5 steps) on 16 vCPUs, summing to 36 min.", "r²SCAN single point, 8 runs: from 25 s (16 atoms, 960 k-points) to 3.6 min (64 atoms, 48 k-points, cell with vacuum) on 16 vCPUs, summing to 11 min.", "Together these used 14 vCPU-hours.", "These runs were for 4 cuts of its faces together."]}}